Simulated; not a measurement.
{"formula": "CaV2O6", "space_group": "C2/c", "property": "quasiparticle band gap", "method": {"name": "G₀W₀ from r²SCAN with the DFT code's correction for the incomplete basis, without phonons or spin–orbit coupling", "program": "The DFT code, with the basis correction from", "known_error": "In our tests on 28 compounds of Ti, V or Cr, G₀W₀ from r²SCAN with the basis correction and the self-energy's diagonal alone missed 9 measured band gaps by 0.3 eV on average (by 6% in the median) and by 0.9 at worst, and was too wide in 7 and too narrow in 2. It lay from 0.27 eV below to 2.61 eV above the 19 measured optical gaps, which excitons can lower, and differed from them by 32% in the median. Spin–orbit coupling was included in 24 of those tests."}, "notes": ["Excitons absorb light below this gap: by some tens of meV in a covalent semiconductor, by up to several tenths of an eV in an oxide, and by 1 to 4 eV where molecular ions or separate groups, such as NO₂⁻ or VO₄³⁻, hold them.", "Coordinates of k are in the reciprocal axes of the conventional cell."], "structure": {"cell": {"a": 10.572, "b": 9.799, "c": 5.902, "beta": 109.81}, "sites": [["Ca", "4e", 0, 0.1074, 0.25], ["V", "8f", 0.2011, 0.4204, 0.2384], ["O", "8f", 0.1311, 0.0672, 0.6533], ["O", "8f", 0.1397, 0.4968, 0.4537], ["O", "8f", 0.1551, 0.2601, 0.2099]], "relaxed_in": "r²SCAN", "starting_structure": "a calculated one from the Alexandria database"}, "values": {"band_gap_eV": 5.33, "gap_type": "indirect", "valence_top_at": "Γ", "conduction_bottom_at": "near k = (0.21, 0, 0.43)", "least_direct_gap_eV": 5.4, "least_direct_gap_at": "near k = (0.22, 0, 0.45)", "numerical_error_eV": 0.25, "quasiparticle_weight_at_valence_top": 0.73, "quasiparticle_weight_at_conduction_bottom": 0.74, "gap_between_the_same_states_in_r²SCAN_eV": 3.54, "gap_between_the_same_states_with_bare_exchange_eV": 15.4}, "ground_state": {"method": "r²SCAN", "program": "dft", "energy_above_hull_meV_per_atom": 7, "band_gap_eV": 3.52, "magnetic_order": "none"}, "notes_on_the_results": {"notes": ["On 24 k-points, with the screening and the empty bands cut off at 100 eV, G₀W₀'s gap is an unconverged 5.68 eV between the final edge states. Extrapolating the mesh, from 12 and 24 points, changes that by −0.02 eV. The DFT code's own correction for the incomplete basis, taken from two further runs on that finer mesh, one without it and one with it and with the program's own choice of bands and screening cutoff, changes it by −0.33 eV. An edge lies between the mesh's points, where the correction is interpolated. The numerical error is about ±0.25 eV, mostly from the basis. The basis's share of that error isn't measured for this crystal, but is taken as 40% of the correction, and at least 0.25 eV.", "The compact d levels of V converge very slowly with the basis in GW, so where they form a band edge, the gap rests on the DFT code's correction for that basis, and may be off by a few tenths of an eV. Its accuracy isn't established for V, where the error may be larger.", "As is usual, this G₀W₀ takes only the self-energy's diagonal, and linearises the quasiparticle equation. The weights Z are from the runs without the basis correction.", "The DFT code gives the quasiparticle levels and their correction for the basis, and our own scripts extrapolate them in k-points and interpolate them onto a denser mesh of k-points.", "The remaining notes are on the crystal's structure and ground state.", "The crystal lies 7 meV per atom above another structure of this formula, one from the Materials Project in space group C2/m."]}, "run_times": {"this_property": ["G₀W₀@r²SCAN quasiparticle energies with their ground state (18 atoms, 12 k-points, 725 bands, 100 eV screening cutoff): 47 s on 4 vCPUs (AMD EPYC).", "G₀W₀@r²SCAN quasiparticle energies with their ground state (18 atoms, 24 k-points, 725 bands, 100 eV screening cutoff): 36 s on 16 vCPUs (AMD EPYC).", "r²SCAN single point with band energies (18 atoms, 36 k-points, bands at 9 k-points): 11 s on 4 vCPUs (AMD EPYC).", "G₀W₀@r²SCAN quasiparticle energies without the basis correction, with their ground state (18 atoms, 24 k-points, 725 bands, 100 eV screening cutoff): 2.6 min on 4 vCPUs (Intel Xeon).", "G₀W₀@r²SCAN quasiparticle energies with the basis correction, with their ground state (18 atoms, 24 k-points, 475 bands, 101 eV screening cutoff): 2.8 min on 4 vCPUs (Intel Xeon).", "Together these used 35 vCPU-minutes."]}}